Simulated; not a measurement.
{"molecule": "MoF3Cl3", "what": "The cross section and rate for the ionisation of trichlorotrifluoromolybdenum by electrons, with its polarisability, in the gas", "formula": "Cl3F3Mo", "about": "Each species is calculated as one molecule in vacuum, in its lowest form found. Molecules are chosen to fill series, and some have never been made.", "series": ["The ions of MoFₙCl3, in the gas", "The ions of MoF₆₋ₙClₙ, in the gas", "The ions of MoF3Clₙ, in the gas"], "method": {"structure": "The lowest form found of the neutral, a singlet, from starts that the learned potential OrbMol-v2 proposed. It was relaxed in ωB97X-D3(BJ), in PySCF.", "cross_section": "The binary-encounter-Bethe (BEB) model of Kim and Rudd (Phys. Rev. A 50, 3954), a formula with no fitted constant, on the binding and kinetic energies of Hartree–Fock orbitals from PySCF 2.15.1. Those are in def2-TZVP. The level with the largest share (83%) of the orbital that ωB97X-D3(BJ)'s ion lacks is moved to ωB97M-V's vertical ionisation energy, as is any that lies above that, and the others keep Hartree–Fock's energies, which are often too deep. The rates depend strongly on those levels, so they're rougher than the peak. It's the total over all the ions that a collision gives, but leaves out excitation followed by autoionisation. Orbitals of like energies are listed together. Atoms beyond Ne have that basis uncontracted, and SBKJC core potentials, after Huo and Kim (Chem. Phys. Lett. 319, 576). Ionisation from those cores is left out.", "on_G₀W₀'s_levels": "The same sum, on ωB97X-D3(BJ)'s orbitals in that basis, with their binding energies from PySCF's G₀W₀ (density-fitted, by analytic continuation), and with no level moved. Each estimates a band of the photoelectron spectrum, without spin–orbit coupling, though beyond about 20 eV a real band often breaks up into satellites. Levels that DFT puts deeper than 40 eV only keep DFT's energies, and are marked so. A level's make-up is Löwdin's, in the free atoms' orbitals.", "dipole_and_polarisability": "ωB97M-V without its VV10 term, in PySCF, with all electrons in x2c-TZVPPall and diffuse functions. The polarisability is the electronic part alone, from the dipole in small static fields."}, "checks_against_measurements": ["On 1 measured peak cross section of a transition metal's compound, BEB on Hartree–Fock's levels is off by 0.30 Å² (2.0%), but that is too few to judge. BEB on G₀W₀'s levels is off by 9.7%.", "The rates, and the cross sections away from the peak, aren't checked.", "On 23 measured first photoelectron bands of transition metals' compounds (mostly closed shells), G₀W₀ is off by a mean of 0.25 eV (2.6%) and at most 0.7 eV, which passes the limit of 5% that was set beforehand. Their deeper levels aren't checked.", "On 16 measured polarisabilities (of hydrides, halides, three metallocenes and OsO4), ωB97M-V is off by a mean of 0.31 Å³ (3.6%), which passes the limit of 6% that was set beforehand, as do its trends. It had no case like this one, so this counts as unchecked."], "doubts": ["Some of these results are doubtful; see the notes after them."], "vertical_ionisation_energy_eV": {"ωB97M-V": 11.74, "PBE0-D3(BJ)": 11.47, "r²SCAN-D4": 11.26, "B2GP-PLYP-D3(BJ)": 11.82, "CCSD(T)": 11.65}, "Hartree–Fock_orbitals_[binding_eV,kinetic_eV,electrons]": [[12.9, 26.6, 2, "moved to the ionisation energy"], [13.6, 25.4, 4], [14.0, 33.8, 4], [14.2, 28.2, 2], [15.6, 31.7, 2], [15.6, 37.9, 2], [17.5, 32.1, 2], [18.0, 88.2, 2], [18.9, 83.2, 6], [19.6, 71.6, 2], [20.4, 72.2, 4], [20.8, 69.8, 2], [22.1, 78.2, 2], [30.5, 16.6, 4], [31.1, 15.4, 2], [43.4, 108.0, 4], [44.5, 104.1, 2], [59.4, 51.5, 6], [91.2, 33.7, 2], [716.8, 1013.4, 6]], "BEB_cross_section_Å²": {"12 eV": 0.0253, "15 eV": 0.686, "20 eV": 3.18, "30 eV": 7.84, "50 eV": 12.4, "70 eV": 13.8, "100 eV": 14.1, "200 eV": 12.0, "500 eV": 7.43, "1000 eV": 4.62}, "its_peak": {"eV": 90, "Å²": 14.1}, "BEB_rate_coefficient_for_Maxwellian_electrons_m³_per_s": {"kT = 2 eV": {"value": 1e-16, "with_the_methods'_highest_and_lowest_ionisation_energies": [9.9e-17, 1.2e-16]}, "kT = 3 eV": {"value": 1.3e-15, "with_the_methods'_highest_and_lowest_ionisation_energies": [1.2e-15, 1.3e-15]}, "kT = 5 eV": {"value": 1.1e-14, "with_the_methods'_highest_and_lowest_ionisation_energies": [1.1e-14, 1.2e-14]}, "kT = 10 eV": {"value": 7.5e-14, "with_the_methods'_highest_and_lowest_ionisation_energies": [7.5e-14, 7.7e-14]}}, "on_G₀W₀'s_levels": {"G₀W₀_levels_[binding_eV,kinetic_eV,electrons,make-up]": [[11.8, 27.4, 2, "98% Cl 3p"], [12.4, 26.6, 4, "96% Cl 3p"], [12.5, 41.5, 2, "74% Cl 3p, 21% F 2p"], [12.8, 31.9, 2, "87% Cl 3p"], [12.8, 37.0, 2, "84% Cl 3p"], [13.9, 44.0, 4, "65% Cl 3p, 27% F 2p"], [15.0, 89.3, 2, "97% F 2p"], [15.5, 33.9, 2, "65% Cl 3p"], [15.8, 79.1, 4, "90% F 2p"], [15.8, 89.2, 2, "94% F 2p"], [16.4, 62.0, 2, "59% F 2p, 26% Mo 4d"], [17.2, 67.8, 4, "62% F 2p, 24% Mo 4d"], [17.6, 66.2, 2, "67% F 2p, 30% Mo 4d"], [18.6, 78.9, 2, "71% F 2p, 20% Mo 4d"], [25.6, 16.7, 4, "93% Cl 3s"], [26.0, 15.6, 2, "82% Cl 3s"], [36.4, 109.6, 4, "93% F 2s"], [37.2, 105.1, 2, "84% F 2s"], [52.0, 50.9, 6, "96% Mo 4p", "DFT's"], [79.3, 33.6, 2, "97% Mo 4s", "DFT's"], [675.1, 1012.9, 6, "100% F 1s", "DFT's"]], "BEB_cross_section_Å²": {"12 eV": 0.0231, "15 eV": 1.37, "20 eV": 4.96, "30 eV": 10.5, "50 eV": 15.6, "70 eV": 17.1, "100 eV": 17.1, "200 eV": 14.3, "500 eV": 8.77, "1000 eV": 5.41}, "its_peak": {"eV": 86, "Å²": 17.3}, "BEB_rate_coefficient_for_Maxwellian_electrons_m³_per_s": {"kT = 2 eV": 1.8e-16, "kT = 3 eV": 2e-15, "kT = 5 eV": 1.7e-14, "kT = 10 eV": 1e-13}, "agreement": "Its first level, at 11.75 eV, is within 1% of ωB97M-V's vertical ionisation energy. Its peak is 22% above that on Hartree–Fock's levels, and its rate at kT = 3 eV is 64% above theirs."}, "in_ωB97M-V": {"dipole_moment_D": 0.92, "mean_polarisability_Å³": 14.9}, "atoms_in_ωB97X-D3(BJ)_Å": "Mo 0.000 0.000 0.000; F -0.401 -0.123 1.775; F 0.412 0.054 -1.775; F 0.240 -1.820 -0.039; Cl 2.187 0.216 0.513; Cl -2.171 -0.338 -0.514; Cl -0.294 2.224 0.044", "notes_on_the_results": {"doubts": ["In the reference determinant of B2GP-PLYP-D3(BJ), MoF3Cl3⁺ at the neutral's structure is a mixture of spins (⟨S²⟩ is 1.02, against 0.75 for a pure doublet), which makes B2GP-PLYP-D3(BJ) less sure."]}, "run_times": ["ωB97X-D3(BJ) relaxations of a neutral species, with its vibrations, and its single points in four functionals and with spin–orbit coupling, and its ions at that structure, its Hartree–Fock orbitals and its dipole in small fields, in PySCF (7 atoms): 1,407 s on 8 vCPUs (AMD EPYC).", "ωB97X-D3(BJ) single points of a neutral and its cation, with the neutral's Hartree–Fock orbitals and G0W0 levels, in PySCF (7 atoms): 181 s on 8 vCPUs (Intel Xeon)."]}